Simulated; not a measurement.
{"material": "amorphous SiO₂/largely crystalline HfO₂ with an oxide layer of 75% Nb and 25% Te", "family": "dipole layers between amorphous silica and largely crystalline hafnia", "design": {"dopant": "Te", "codopant": "Nb", "share": 75}, "added_cations_1e14_per_cm2": {"Nb": 5.44, "Te": 1.81}, "method": "Learned potentials made this structure. NEP89 quenched the two films, and PET-MAD relaxed them, and then, with every mass set to 25 u, melted the middle of the stack at 5000 K, held it at 3200 K for 4.5 ps, cooled it to 1400 K in 9 ps and then to 100 K, and relaxed it. r²SCAN at 500 eV (PAW, Γ point, dipole correction) then relaxed it for up to 12 steps, towards 0.12 eV/Å. Atoms tagged 0 stayed where the potentials put them, and those tagged 2 moved as one body. The undoped stacks' and crystalline oxides' values were calculated beforehand in the DFT code, with the same PAW files. A threshold shift is the vacuum step of a blank, which is the same stack with a layer of HfO₂, less this stack's.", "check_against_measurements": "This method missed its check: for six elements, differences between mean shifts were 0.32 V off, where 0.25 was allowed and predicting no change gives 0.44. That supports a large change's direction, and not its size. The other quantities are unchecked. No measured shift was compared for Nb. No measured shift was compared for Te.", "limits": "There is no silicon channel, gate metal or fixed charge, and the layer was put at the interface by hand. The potentials have no explicit long-range electrostatics. PET-MAD's energies favour large dipoles more than r²SCAN's do, so it probably exaggerates differences between layers. The slab's free faces can set its gap. The melt's height is fixed by an assumed volume for each oxide, which the added thickness mostly repeats.", "note": "This is one small glass. Its step scatters from glass to glass by 0.6 to 1.2 V, depending on the layer, so only the mean of many is a prediction. A state's shares are as the DFT code divides it among the atoms, and another division would give other shares.", "zero_of_the_shifts": "The blank only adds HfO₂ to HfO₂, which should shift nothing, yet its vacuum step lies 0.26 ± 0.05 V from that of the stack with no layer, for an unknown cause. So the zero of these shifts is unsure by about that much, and those from the blank were mostly more negative than the measured ones.", "threshold_shift_of_all_cells_V": {"mean": -0.487, "standard_error": 0.064, "cells": 126, "mean_from_the_stack_with_no_layer": -0.21}, "r2SCAN": {"vacuum_step_hafnia_less_silica_eV": -1.635, "slab_gap_eV": 2.074, "highest_filled_state_shares": {"O": 0.94, "Si": 0.05, "Hf": 0.0, "Te": 0.01, "Nb": 0.0}, "lowest_empty_state_shares": {"O": 0.33, "Si": 0.01, "Hf": 0.03, "Te": 0.04, "Nb": 0.6}, "threshold_shift_V": 0.685, "largest_force_left_eV_per_angstrom": 0.059, "dopants": {"Nb": {"effective_coordination_number": 4.64, "oxygen_bond_angstrom": 1.907, "share_of_its_oxygens_on_Si": 0.12, "share_of_its_oxygens_on_Hf": 0.56}, "Te": {"effective_coordination_number": 3.29, "oxygen_bond_angstrom": 1.956, "share_of_its_oxygens_on_Si": 0.29, "share_of_its_oxygens_on_Hf": 0.43}}, "Si_O_Si_bridges": 45, "oxygens_on_one_Si": 6, "O_O_bonds": 0}, "structure_from_the_learned_potentials": {"cell_angstrom": [10.5, 10.5, 30.0], "elements": "O O O O Si O O Si O O O Si O O Si O O Si O O O O O O O O O O Si O Si O Si O O Si O Si O O O O Si O Si O O Si O O Si Si Si O O Si O O O O O Si Si O Si Si O Si Si Si O O O O O O O O O O Hf Hf Hf Hf Hf O Hf O O Hf Hf O O O O O O O O Hf O O O Hf Hf O Hf O O Hf Hf O Hf O O Hf O O O O O O Hf O O Hf Hf Hf O O Hf Hf Hf O Hf O O O O O O O O O O O O Te O Te Nb O Nb O O O O Nb O O O O O O O O Nb Nb Nb O O", "tags": "010000101011000010001100101101100111011101101010101010001111111000110110212121212221211122121222221122121221111222212111122112112111222211111221111111111111111111111111111", "positions_angstrom": [[1.927, 1.31, 7.8], [9.05, 10.184, 12.687], [3.949, 4.829, 6.028], [0.362, 1.265, 5.679], [1.901, 1.433, 6.167], [4.692, 8.739, 5.544], [6.453, 6.678, 12.294], [2.369, 4.428, 6.158], [0.202, 1.646, 12.826], [0.579, 6.617, 7.602], [0.873, 6.31, 12.042], [5.102, 5.982, 12.883], [9.398, 4.539, 7.379], [5.057, 4.369, 8.229], [8.849, 8.543, 6.224], [2.846, 0.21, 5.652], [1.064, 9.1, 12.248], [0.757, 1.27, 8.916], [10.086, 7.746, 5.503], [2.122, 8.178, 6.023], [8.755, 1.791, 11.168], [9.768, 2.296, 16.86], [7.41, 8.107, 5.591], [7.438, 3.297, 8.605], [5.291, 3.089, 10.407], [5.612, 6.641, 6.838], [4.892, 7.973, 9.78], [2.432, 8.181, 10.324], [5.364, 5.053, 6.798], [8.846, 6.022, 11.609], [4.328, 3.147, 11.762], [6.166, 9.104, 7.662], [8.04, 3.655, 7.128], [10.198, 3.947, 11.957], [0.059, 5.191, 9.699], [8.853, 8.498, 9.399], [9.86, 1.13, 8.111], [10.237, 2.436, 11.466], [4.578, 1.507, 12.124], [0.59, 2.379, 10.076], [2.357, 2.89, 5.605], [8.551, 10.001, 9.95], [9.814, 0.638, 13.772], [6.804, 4.389, 6.317], [10.289, 5.396, 11.276], [1.598, 4.3, 7.614], [4.246, 9.446, 11.878], [5.981, 8.136, 6.355], [6.705, 0.095, 11.731], [1.528, 5.65, 5.404], [5.159, 0.232, 11.321], [9.491, 1.085, 6.524], [6.14, 3.957, 9.372], [8.904, 10.156, 6.072], [3.611, 9.394, 7.85], [0.962, 7.053, 6.085], [2.55, 8.652, 14.268], [10.305, 8.135, 10.034], [7.656, 7.636, 10.04], [1.06, 10.416, 9.82], [6.736, 5.242, 10.13], [8.255, 0.252, 11.36], [3.866, 8.05, 11.044], [8.875, 8.168, 7.798], [4.966, 9.235, 8.741], [0.256, 5.11, 8.117], [3.9, 6.797, 12.074], [7.406, 6.385, 11.02], [3.306, 9.262, 6.251], [1.059, 8.999, 10.614], [5.079, 0.068, 9.69], [8.444, 2.309, 6.304], [2.552, 6.588, 24.534], [2.744, 2.702, 20.325], [2.548, 1.339, 24.537], [0.341, 8.349, 20.048], [6.05, 9.028, 24.593], [0.666, 5.203, 18.947], [4.297, 1.378, 22.583], [4.54, 10.055, 19.05], [9.55, 5.217, 23.063], [4.3, 2.632, 24.167], [0.801, 7.88, 24.165], [4.261, 6.438, 20.478], [7.799, 7.881, 24.164], [7.604, 2.792, 17.874], [9.674, 9.335, 18.862], [9.512, 0.244, 20.953], [7.799, 1.381, 22.582], [0.8, 2.63, 24.166], [2.419, 4.141, 18.873], [2.55, 9.029, 24.596], [10.146, 7.468, 14.625], [0.801, 4.102, 22.777], [0.796, 1.38, 22.581], [2.55, 3.78, 24.594], [9.548, 6.585, 24.535], [7.797, 6.63, 22.58], [2.547, 0.289, 20.909], [0.905, 1.576, 20.416], [6.048, 6.587, 24.535], [9.55, 3.776, 24.588], [4.589, 2.372, 18.277], [2.552, 10.467, 23.068], [7.892, 1.475, 20.486], [6.05, 1.338, 24.537], [6.05, 5.217, 23.064], [5.002, 6.353, 14.476], [8.092, 8.391, 19.847], [7.733, 6.501, 20.461], [4.297, 1.295, 20.313], [7.799, 9.354, 22.777], [6.05, 10.467, 23.067], [9.55, 9.025, 24.588], [6.05, 3.779, 24.592], [9.596, 3.805, 18.278], [4.298, 6.628, 22.578], [2.853, 7.57, 19.562], [6.131, 2.62, 20.34], [3.809, 0.308, 14.993], [6.082, 5.341, 20.914], [4.3, 4.102, 22.778], [4.299, 7.879, 24.165], [2.62, 4.549, 16.888], [0.564, 0.056, 14.74], [7.8, 2.632, 24.166], [6.116, 3.981, 18.848], [0.872, 0.826, 16.947], [4.3, 9.352, 22.778], [2.501, 5.39, 20.947], [2.921, 8.95, 18.064], [0.843, 6.568, 20.456], [9.551, 10.467, 23.065], [0.804, 9.353, 22.778], [2.55, 5.216, 23.065], [7.799, 4.103, 22.776], [7.748, 0.228, 18.803], [7.891, 5.076, 19.014], [1.029, 2.717, 18.471], [9.541, 5.776, 20.99], [9.384, 7.657, 17.664], [9.55, 1.335, 24.538], [0.799, 6.628, 22.58], [5.776, 7.777, 20.272], [7.39, 7.136, 15.6], [9.33, 10.316, 16.919], [9.451, 2.741, 20.09], [2.44, 10.433, 13.684], [8.635, 1.215, 14.764], [2.652, 3.85, 15.153], [9.136, 6.794, 16.111], [6.2, 0.891, 16.44], [4.396, 1.439, 16.513], [2.899, 0.505, 17.432], [6.127, 0.137, 20.923], [4.307, 4.96, 19.128], [4.429, 3.033, 15.52], [6.339, 9.278, 19.207], [1.905, 2.188, 15.713], [0.456, 0.42, 18.914], [3.938, 7.789, 16.832], [2.008, 6.068, 14.602], [5.09, 4.377, 12.663], [9.445, 5.046, 16.568], [6.291, 8.413, 17.608], [5.795, 5.405, 17.136], [1.239, 7.309, 13.621], [5.531, 6.912, 16.238], [8.147, 1.229, 16.664], [2.797, 3.392, 11.9], [1.133, 9.197, 17.343]]}, "structure_after_r2SCAN": {"cell_angstrom": [10.5, 10.5, 30.0], "elements": "O O O O Si O O Si O O O Si O O Si O O Si O O O O O O O O O O Si O Si O Si O O Si O Si O O O O Si O Si O O Si O O Si Si Si O O Si O O O O O Si Si O Si Si O Si Si Si O O O O O O O O O O Hf Hf Hf Hf Hf O Hf O O Hf Hf O O O O O O O O Hf O O O Hf Hf O Hf O O Hf Hf O Hf O O Hf O O O O O O Hf O O Hf Hf Hf O O Hf Hf Hf O Hf O O O O O O O O O O O O Te O Te Nb O Nb O O O O Nb O O O O O O O O Nb Nb Nb O O", "tags": "010000101011000010001100101101100111011101101010101010001111111000110110212121212221211122121222221122121221111222212111122112112111222211111221111111111111111111111111111", "positions_angstrom": [[1.927, 1.31, 7.8], [9.158, 10.006, 12.463], [3.949, 4.829, 6.028], [0.362, 1.265, 5.679], [1.901, 1.433, 6.167], [4.692, 8.739, 5.544], [6.417, 6.64, 12.247], [2.369, 4.428, 6.158], [0.292, 1.504, 12.677], [0.579, 6.617, 7.602], [0.919, 6.244, 11.909], [5.074, 5.881, 12.763], [9.398, 4.539, 7.379], [5.057, 4.369, 8.229], [8.849, 8.543, 6.224], [2.846, 0.21, 5.652], [1.157, 9.039, 12.172], [0.757, 1.27, 8.916], [10.086, 7.746, 5.503], [2.122, 8.178, 6.023], [8.758, 1.74, 11.143], [9.917, 1.991, 16.578], [7.41, 8.107, 5.591], [7.438, 3.297, 8.605], [5.288, 2.974, 10.324], [5.612, 6.641, 6.838], [4.916, 7.938, 9.734], [2.445, 8.157, 10.213], [5.364, 5.053, 6.798], [8.838, 5.95, 11.62], [4.323, 3.039, 11.667], [6.166, 9.104, 7.662], [8.04, 3.655, 7.128], [10.193, 3.882, 11.972], [0.007, 5.143, 9.684], [8.838, 8.475, 9.381], [9.86, 1.13, 8.111], [10.248, 2.389, 11.424], [4.627, 1.434, 12.11], [0.59, 2.403, 10.036], [2.357, 2.89, 5.605], [8.474, 9.988, 9.832], [9.919, 0.444, 13.56], [6.804, 4.389, 6.317], [10.275, 5.322, 11.262], [1.598, 4.3, 7.614], [4.26, 9.357, 11.84], [5.981, 8.136, 6.355], [6.741, 0.002, 11.739], [1.528, 5.65, 5.404], [5.202, 0.16, 11.322], [9.491, 1.085, 6.524], [6.132, 3.919, 9.355], [8.904, 10.156, 6.072], [3.611, 9.394, 7.85], [0.962, 7.053, 6.085], [2.659, 8.462, 14.091], [10.289, 8.138, 10.024], [7.675, 7.578, 10.033], [1.057, 10.416, 9.814], [6.707, 5.187, 10.151], [8.266, 0.192, 11.272], [3.858, 7.976, 10.96], [8.875, 8.168, 7.798], [4.966, 9.235, 8.741], [0.256, 5.11, 8.117], [3.865, 6.698, 11.958], [7.41, 6.333, 11.009], [3.306, 9.262, 6.251], [1.076, 8.97, 10.544], [5.095, 0.046, 9.699], [8.444, 2.309, 6.304], [2.741, 6.248, 24.13], [2.902, 2.364, 20.0], [2.737, 0.999, 24.133], [0.556, 8.062, 19.62], [6.239, 8.689, 24.189], [0.843, 4.924, 18.561], [4.486, 1.039, 22.179], [4.749, 9.786, 18.635], [9.74, 4.877, 22.659], [4.49, 2.292, 23.763], [0.99, 7.541, 23.761], [4.442, 6.121, 20.096], [7.988, 7.542, 23.761], [7.778, 2.432, 17.695], [9.849, 9.011, 18.448], [9.683, -0.076, 20.574], [7.988, 1.041, 22.178], [0.99, 2.291, 23.762], [2.584, 3.827, 18.561], [2.74, 8.689, 24.193], [10.199, 7.308, 14.393], [0.991, 3.763, 22.373], [0.985, 1.04, 22.177], [2.74, 3.44, 24.191], [9.738, 6.246, 24.131], [7.987, 6.291, 22.176], [2.731, -0.088, 20.462], [1.067, 1.259, 20.035], [6.238, 6.248, 24.131], [9.74, 3.437, 24.184], [4.8, 2.06, 18.02], [2.742, 10.127, 22.664], [8.102, 1.196, 20.083], [6.239, 0.999, 24.133], [6.239, 4.878, 22.66], [4.916, 6.163, 14.352], [8.278, 8.092, 19.492], [7.94, 6.198, 20.066], [4.478, 0.997, 19.93], [7.989, 9.014, 22.373], [6.239, 10.128, 22.663], [9.74, 8.686, 24.184], [6.24, 3.439, 24.188], [9.778, 3.536, 17.938], [4.487, 6.289, 22.174], [2.994, 7.266, 19.314], [6.318, 2.308, 20.076], [3.931, 0.03, 14.779], [6.292, 5.014, 20.51], [4.489, 3.762, 22.374], [4.489, 7.54, 23.761], [2.862, 4.217, 16.603], [0.657, -0.165, 14.507], [7.99, 2.292, 23.762], [6.297, 3.685, 18.593], [1.025, 0.594, 16.596], [4.489, 9.012, 22.374], [2.666, 5.048, 20.554], [2.99, 8.736, 17.884], [1.041, 6.28, 20.066], [9.741, 10.127, 22.661], [0.993, 9.014, 22.374], [2.74, 4.877, 22.661], [7.989, 3.764, 22.372], [7.948, -0.088, 18.443], [8.101, 4.769, 18.646], [1.206, 2.428, 18.126], [9.735, 5.471, 20.599], [9.488, 7.307, 17.314], [9.74, 0.995, 24.134], [0.988, 6.288, 22.176], [5.951, 7.436, 19.825], [7.454, 6.758, 15.238], [9.452, 9.988, 16.525], [9.676, 2.453, 19.787], [2.521, 10.231, 13.458], [8.717, 1.028, 14.496], [2.89, 3.578, 14.851], [9.195, 6.445, 15.769], [6.375, 0.524, 16.177], [4.595, 1.09, 16.257], [3.005, 0.305, 17.181], [6.317, -0.21, 20.525], [4.469, 4.602, 18.826], [4.616, 2.681, 15.289], [6.539, 8.991, 18.853], [1.975, 1.986, 15.277], [0.539, 0.157, 18.527], [4.068, 7.589, 16.716], [1.954, 5.768, 14.497], [5.08, 4.284, 12.53], [9.567, 4.699, 16.206], [6.517, 8.184, 17.21], [5.96, 5.21, 16.956], [1.358, 7.106, 13.541], [5.642, 6.702, 16.047], [8.297, 0.919, 16.39], [2.793, 3.253, 11.809], [1.267, 8.94, 16.993]]}, "run_times": ["melt and quench of 2 cells with the learned potential PET-MAD, 64 runs (171 atoms): 3,088 to 7,959 s each on 4 vCPUs (AMD EPYC, Intel Xeon).", "r²SCAN relaxation, 128 runs (171 atoms): 127 to 1,144 s each on 16 vCPUs (AMD EPYC, Intel Xeon).", "HSE06 single point, 4 runs (171 atoms): 452 to 833 s each on 16 vCPUs (AMD EPYC, Intel Xeon)."]}